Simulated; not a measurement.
{"material": "I4/mmm Pt₂Si(112) on R-3m PdCoO₂(01-12)", "family": "joints between two conductors", "design": {"substrate": "PdCoO2", "film": "Pt2Si", "fit": 1}, "method": "One abrupt interface between two stoichiometric slabs in vacuum, at 0 K, with the film strained to the substrate. Indices are on the axes of each space group's standard setting. Each crystal was relaxed beforehand in r²SCAN+rVV10 in VASP. The learned potential PET-MAD ranked its faces and endings, and with D3 chose the arrangement, and but for magnetic metals and some other magnets set the film's thinning and inner displacements and each slab's far face, which DFT holds as they are. r²SCAN+rVV10 in our DFT code (PAW, 480 eV, dipole correction) relaxed up to 6 Å on each side of the interface, and the same atoms of each slab alone, for up to three pairs of endings. The values are those of the pair with the highest work of separation less the cost of its two cuts, which is the potential's less what the bare slabs gain in DFT.", "check_against_measurements": {"summary": "The works were compared with published values for 30 pairs. The 6 pairs of solid elements, whose values rest on estimated surface energies, were 0.27 J/m² off (root mean square), but the 24 of a metal on a carbide, nitride or boride, mostly measured as liquid drops and then raised by 28% (the median by which the solid metals' calculated surface energies exceed their liquids' measured surface tensions), were 1.3 J/m² too high on average, and their differences hardly beat predicting none (1.15 against 1.26 J/m²). The work functions of 41 faces, nearly all of elements, were 0.31 eV off, and 0.11 eV too low on average. Works between other compounds, and the distance, are unchecked. About a fifth of the library was added after this comparison: most of its magnets, ordered alloys and semimetals, every crystal of over 24 atoms, and those with Pr, Nd or a noble gas.", "properties": {"work of separation": {"bar": "missed, with an error in a change of 1.18 J/m², against a bar of 0.45 and 1.44 for predicting no change", "least_change_taken_as_resolved": "1.45 J/m²"}, "contact potential": {"bar": "missed, with an error in a change of 0.41 eV, against a bar of 0.30 and 0.82 for predicting no change", "least_change_taken_as_resolved": "0.45 eV"}}}, "warnings": ["Nothing tests how far the two crystals would react in time, or whether this interface could be grown. Other faces, endings or oxygen contents can give very different values."], "substrate": {"formula": "PdCoO2", "space_group": "R-3m", "lattice_lengths_A": [2.817, 2.817, 17.74], "face": "(01-12)", "cells_in_the_ending": 1, "outer_planes_before_relaxing": "O, PdCo at 0.5 Å, O at 1.1 Å, O at 2.4 Å", "on_the_relaxed_bare_face": "each element's outermost atom lies at a depth of 0.0 Å for O, 0.5 Å for Co and 0.6 Å for Pd", "bare_work_function_eV": 5.07}, "film": {"formula": "Pt2Si", "space_group": "I4/mmm", "lattice_lengths_A": [3.938, 3.938, 5.954], "face": "(112)", "cells_in_the_ending": 1, "outer_planes_before_relaxing": "Pt₂Si, Pt₂Si at 2.0 Å", "on_the_relaxed_bare_face": "each element's outermost atom lies at a depth of 0.0 Å for Si and 0.1 Å for Pt", "note": "The lattice lengths are the unstrained crystal's, and the bare levels the strained film's.", "bare_work_function_eV": 5.35}, "fit": "3 cells of Pt₂Si(112) on 4 of PdCoO₂(01-12), with [1-10] along [2-1-10], in 69.1 Å² and 134 atoms; the film is strained by +1.2% and +0.3% in the plane and −0.6% along its normal", "values": {"work_of_separation_J_per_m2": 1.9, "shortest_distance_across_A": 1.73, "contact_potential_eV": 0.29}, "standard_errors": {}, "definitions": {"work_of_separation_J_per_m2": "The energy to part the interface into two relaxed slabs, with the film still strained.", "shortest_distance_across_A": "The shortest distance between an atom of the substrate and one of the film.", "contact_potential_eV": "The film's work function less the substrate's, on the bare faces that join."}, "search": ["the learned potential PET-MAD, with D3's dispersion, relaxed 32 placings, and has a work of separation of 2.03 J/m² for this one", "PdCoO₂ ends, before relaxing and in one cell of its face, in O, PdCo at 0.5 Å, O at 1.1 Å, O at 2.4 Å", "Pt₂Si ends, before relaxing and in one cell of its face, in Pt₂Si, Pt₂Si at 2.0 Å"], "other_endings": [], "bonding": "shortest distance across 1.73 Å (Si–O, the film's atom first); contacts within 1.17 times their covalent radii and 0.7 Å of both atoms' shortest: Si–O 1.4 per nm² at 1.73 Å, Pt–O 2.9 per nm² at 2.12–2.23 Å, Si–Pd 1.4 per nm² at 2.47 Å, Pt–Co 5.8 per nm² at 2.59–2.77 Å, Pt–Pd 8.7 per nm² at 2.70–3.19 Å", "structure": {"cell_A": [[5.634, 0.0, 0.0], [0.0, 12.266, 0.0], [0.0, 0.0, 35.84]], "symbols": "O Co Pd O O Co Pd O O Co Pd O O Co Pd O O Co Pd O O Co Pd O O Co Pd O O Co Pd O O Co Pd O O Co Pd O O Co Pd O O Co Pd O O Co Pd O O Co Pd O O Co Pd O O Co Pd O O Co Pd O O Co Pd O O Co Pd O O Co Pd O Pt Pt Si Pt Pt Si Pt Pt Si Pt Pt Si Pt Pt Si Pt Pt Si Pt Pt Si Pt Pt Si Pt Pt Si Pt Pt Si Pt Pt Si Pt Pt Si Pt Pt Si Pt Pt Si Pt Pt Si Pt Pt Si Pt Pt Si Pt Pt Si", "substrate_atoms": 80, "positions_from_the_learned_potential_A": [[1.41, 2.37, 6.75], [0.0, 3.41, 7.3], [1.41, 0.48, 7.32], [1.41, 4.63, 7.74], [0.0, 3.05, 9.1], [1.41, 4.19, 9.6], [0.0, 1.12, 9.63], [0.0, 5.32, 10.14], [1.41, 3.7, 11.44], [0.0, 4.84, 11.96], [1.41, 1.77, 11.96], [1.4, 5.98, 12.5], [5.6, 4.36, 13.79], [1.37, 5.49, 14.33], [0.01, 2.44, 14.3], [0.04, 0.52, 14.83], [1.33, 5.01, 16.19], [0.14, 0.01, 16.69], [1.46, 3.03, 16.64], [1.51, 1.12, 17.2], [1.41, 8.5, 6.75], [0.0, 9.54, 7.3], [1.41, 6.62, 7.32], [1.41, 10.77, 7.74], [0.0, 9.18, 9.1], [1.41, 10.32, 9.6], [0.0, 7.25, 9.63], [0.0, 11.46, 10.14], [1.41, 9.83, 11.44], [0.0, 10.97, 11.96], [1.41, 7.91, 11.96], [1.41, 12.12, 12.48], [0.03, 10.5, 13.79], [1.45, 11.65, 14.31], [5.62, 8.57, 14.32], [5.59, 6.64, 14.84], [1.51, 11.18, 16.12], [5.55, 6.19, 16.68], [1.39, 9.29, 16.7], [1.29, 7.34, 17.16], [4.23, 2.37, 6.75], [2.82, 3.41, 7.3], [4.23, 0.48, 7.32], [4.23, 4.63, 7.74], [2.82, 3.05, 9.1], [4.23, 4.19, 9.6], [2.82, 1.12, 9.63], [2.82, 5.32, 10.14], [4.23, 3.7, 11.44], [2.82, 4.84, 11.96], [4.23, 1.77, 11.96], [4.22, 5.98, 12.5], [2.79, 4.36, 13.79], [4.18, 5.5, 14.33], [2.83, 2.44, 14.31], [2.87, 0.52, 14.83], [4.14, 5.03, 16.17], [2.9, 0.01, 16.72], [4.27, 3.09, 16.65], [4.34, 1.12, 17.26], [4.23, 8.5, 6.75], [2.82, 9.54, 7.3], [4.23, 6.62, 7.32], [4.23, 10.77, 7.74], [2.82, 9.18, 9.1], [4.23, 10.32, 9.6], [2.82, 7.25, 9.63], [2.82, 11.46, 10.14], [4.23, 9.83, 11.44], [2.82, 10.97, 11.96], [4.23, 7.91, 11.96], [4.23, 12.12, 12.49], [2.85, 10.5, 13.79], [4.26, 11.64, 14.32], [2.8, 8.58, 14.33], [2.76, 6.64, 14.84], [4.31, 11.18, 16.14], [2.71, 6.21, 16.66], [4.2, 9.26, 16.68], [4.1, 7.31, 17.12], [0.52, 5.06, 28.97], [3.25, 5.07, 28.97], [1.88, 7.11, 29.09], [3.3, 7.1, 27.03], [0.46, 7.1, 27.03], [4.7, 5.05, 27.1], [0.48, 5.03, 25.06], [3.29, 5.03, 25.06], [1.88, 7.07, 25.06], [3.32, 7.08, 23.1], [0.48, 7.08, 23.08], [4.71, 5.0, 23.1], [0.5, 5.0, 21.17], [3.3, 4.99, 21.18], [1.95, 7.04, 21.09], [3.5, 6.91, 19.23], [0.7, 6.8, 19.12], [4.79, 4.91, 19.1], [0.52, 9.15, 28.97], [3.25, 9.15, 28.97], [1.88, 11.2, 29.09], [3.3, 11.19, 27.03], [0.46, 11.19, 27.03], [4.7, 9.14, 27.1], [0.48, 9.12, 25.06], [3.29, 9.12, 25.06], [1.88, 11.16, 25.06], [3.27, 11.15, 23.04], [0.46, 11.14, 23.04], [4.71, 9.12, 23.05], [0.49, 9.05, 21.03], [3.29, 9.1, 21.07], [1.84, 11.12, 20.96], [3.17, 11.05, 18.98], [0.35, 11.09, 18.99], [4.68, 9.12, 19.07], [0.52, 0.97, 28.97], [3.25, 0.98, 28.97], [1.88, 3.02, 29.09], [3.3, 3.01, 27.03], [0.46, 3.01, 27.03], [4.7, 0.96, 27.1], [0.48, 0.94, 25.06], [3.29, 0.94, 25.06], [1.88, 2.98, 25.06], [3.28, 2.93, 23.06], [0.46, 2.94, 23.06], [4.68, 0.9, 23.03], [0.42, 0.87, 21.03], [3.23, 0.88, 21.0], [1.84, 2.92, 21.05], [3.21, 3.09, 19.12], [0.39, 2.94, 19.13], [4.57, 0.91, 18.95]], "relaxed_positions_A": [[1.41, 2.37, 6.75], [0.0, 3.41, 7.3], [1.41, 0.48, 7.32], [1.41, 4.63, 7.74], [0.0, 3.05, 9.1], [1.41, 4.19, 9.6], [0.0, 1.12, 9.63], [0.0, 5.32, 10.14], [1.41, 3.7, 11.44], [0.0, 4.84, 11.96], [1.41, 1.77, 11.96], [1.4, 5.98, 12.5], [5.6, 4.35, 13.79], [1.36, 5.48, 14.34], [0.01, 2.42, 14.3], [0.04, 0.51, 14.83], [1.33, 4.99, 16.19], [0.13, -0.01, 16.69], [1.46, 2.99, 16.64], [1.51, 1.1, 17.21], [1.41, 8.5, 6.75], [0.0, 9.54, 7.3], [1.41, 6.62, 7.32], [1.41, 10.77, 7.74], [0.0, 9.18, 9.1], [1.41, 10.32, 9.6], [0.0, 7.25, 9.63], [0.0, 11.46, 10.14], [1.41, 9.83, 11.44], [0.0, 10.97, 11.96], [1.41, 7.91, 11.96], [1.41, 12.12, 12.48], [0.03, 10.49, 13.79], [1.45, 11.64, 14.3], [5.62, 8.56, 14.31], [5.59, 6.63, 14.85], [1.5, 11.16, 16.11], [5.55, 6.16, 16.68], [1.39, 9.26, 16.64], [1.29, 7.33, 17.15], [4.23, 2.37, 6.75], [2.82, 3.41, 7.3], [4.23, 0.48, 7.32], [4.23, 4.63, 7.74], [2.82, 3.05, 9.1], [4.23, 4.19, 9.6], [2.82, 1.12, 9.63], [2.82, 5.32, 10.14], [4.23, 3.7, 11.44], [2.82, 4.84, 11.96], [4.23, 1.77, 11.96], [4.22, 5.98, 12.5], [2.79, 4.35, 13.79], [4.18, 5.49, 14.33], [2.83, 2.42, 14.31], [2.86, 0.51, 14.84], [4.14, 5.0, 16.16], [2.89, -0.01, 16.71], [4.26, 3.06, 16.64], [4.33, 1.11, 17.24], [4.23, 8.5, 6.75], [2.82, 9.54, 7.3], [4.23, 6.62, 7.32], [4.23, 10.77, 7.74], [2.82, 9.18, 9.1], [4.23, 10.32, 9.6], [2.82, 7.25, 9.63], [2.82, 11.46, 10.14], [4.23, 9.83, 11.44], [2.82, 10.97, 11.96], [4.23, 7.91, 11.96], [4.23, 12.12, 12.49], [2.84, 10.49, 13.79], [4.26, 11.64, 14.32], [2.8, 8.56, 14.31], [2.76, 6.62, 14.85], [4.31, 11.16, 16.13], [2.72, 6.18, 16.66], [4.21, 9.24, 16.66], [4.1, 7.3, 17.1], [0.54, 5.06, 28.96], [3.26, 5.06, 28.96], [1.9, 7.1, 29.08], [3.31, 7.09, 27.03], [0.47, 7.09, 27.03], [4.71, 5.04, 27.1], [0.49, 5.02, 25.05], [3.3, 5.02, 25.05], [1.9, 7.06, 25.06], [3.34, 7.07, 23.1], [0.5, 7.07, 23.08], [4.72, 5.0, 23.1], [0.52, 5.01, 21.17], [3.31, 5.0, 21.18], [1.97, 7.05, 21.1], [3.5, 6.93, 19.22], [0.69, 6.87, 19.12], [4.81, 4.94, 19.15], [0.54, 9.14, 28.96], [3.26, 9.15, 28.96], [1.9, 11.19, 29.08], [3.31, 11.18, 27.03], [0.47, 11.18, 27.03], [4.71, 9.13, 27.1], [0.49, 9.11, 25.05], [3.3, 9.11, 25.05], [1.9, 11.15, 25.06], [3.29, 11.15, 23.03], [0.48, 11.14, 23.04], [4.73, 9.12, 23.05], [0.52, 9.07, 21.05], [3.32, 9.1, 21.08], [1.86, 11.14, 20.97], [3.19, 11.07, 18.99], [0.36, 11.13, 19.02], [4.72, 9.15, 19.07], [0.54, 0.97, 28.96], [3.26, 0.97, 28.96], [1.9, 3.01, 29.08], [3.31, 3.0, 27.03], [0.47, 3.0, 27.03], [4.71, 0.95, 27.1], [0.49, 0.93, 25.05], [3.3, 0.93, 25.05], [1.9, 2.97, 25.06], [3.3, 2.94, 23.06], [0.47, 2.94, 23.07], [4.69, 0.9, 23.03], [0.43, 0.89, 21.03], [3.25, 0.9, 21.01], [1.85, 2.92, 21.05], [3.25, 3.1, 19.15], [0.41, 2.96, 19.13], [4.57, 0.92, 18.95]], "largest_force_eV_per_A": 0.019}, "run_times": ["structure search with the learned potential PET-MAD and D3 (134 atoms): 233 s on 16 vCPUs (AMD EPYC).", "r²SCAN+rVV10 relaxation of a slab in our DFT code, 3 runs (54 to 134 atoms): 60 to 415 s each on 16 vCPUs (AMD EPYC, Intel Xeon).", "r²SCAN+rVV10 single point of a slab in our DFT code, 3 runs (54 to 134 atoms): 45 to 557 s each on 16 vCPUs (AMD EPYC, Intel Xeon)."]}